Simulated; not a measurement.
{"formula": "Ni2RhB", "space_group": "Cmcm", "property": "relaxed structure and formation energy", "method": {"name": "r²SCAN", "program": "dft", "known_error": "On magnetic metals in our tests, it missed measured formation enthalpies by 0.08 eV per atom and volumes by 2% on average. Its competing phases and elements may have used any of our builds. Put on one zero, their energies agreed within 0.13 meV per atom in nine of ten, but about one magnetic run in fifty ended in another state."}, "notes": ["A learned potential took the relaxation's first steps, and DFT finished it. No distortion of lower symmetry was looked for, except any that an order of spins or orbitals brings, so the crystal may be unstable against one.", "The hull is built from a list of measured and predicted phases of these elements, in the same method. Most of those were relaxed by a learned potential and then loosely by DFT, which in a few left the potential's cell as it was.", "In our tests the cohesive energies of 22 transition metals missed by 0.4 eV per atom on average, and a compound carries its elements' errors in proportion.", "The states at the Fermi level are averaged over about 0.1 eV.", "The formation energy is relative to ferromagnetic fcc Ni, fcc Rh and α-rhombohedral B.", "Our list of phases has no other structure of this formula, so none was compared."], "caution": "Some of these results are doubtful; see the notes after them.", "structure": {"cell": {"a": 2.847, "b": 8.268, "c": 6.832}, "sites": [["Ni", "8f", 0, 0.1424, 0.0666], ["Rh", "4c", 0, 0.4258, 0.25], ["B", "4c", 0, 0.7297, 0.25]], "relaxed_in": "r²SCAN", "before_relaxation": {"source": "a calculated one, made by putting other elements into a structure from the Materials Project or the Crystallography Open Database and relaxing it with the learned potential PET-OMat", "space_group": "Cmcm", "cell": {"a": 2.798, "b": 8.462, "c": 6.967}, "sites": [["Ni", "8f", 0, 0.1408, 0.0674], ["Rh", "4c", 0, 0.4236, 0.25], ["B", "4c", 0, 0.7311, 0.25]]}}, "values": {"formation_energy_eV_per_atom": -0.224, "energy_above_hull_meV_per_atom": 16, "cohesive_energy_eV_per_atom": 5.46, "band_gap_eV": 0.0, "states_at_fermi_level_per_eV_per_atom": 0.84, "unenhanced_sommerfeld_coefficient_mJ_per_K2_per_mol_of_atoms": 1.97, "density_g_per_cm3": 9.54, "volume_Å3_per_atom": 10.05, "magnetic_order": "ferromagnetic", "kind_of_order_is_decided_in_this_method": false, "net_moment_μB_per_formula_unit": 0.56, "dimensions_of_bonding": 3, "is_polar": false, "nearest_neighbours_Å": {"Ni–B": 2.03, "Rh–B": 2.16}, "neighbours": {"Ni": "3 B (2 at 2.03 and 1 at 2.41 Å, the nearest two 89° apart), 4 Ni (2 at 2.45, 1 at 2.51 and 1 at 2.52 Å) and 5 Rh (2 at 2.61, 2 at 2.65 and 1 at 2.66 Å)", "Rh": "3 B (2 at 2.16 and 1 at 2.51 Å, the nearest two 83° apart), 10 Ni (4 at 2.61, 4 at 2.65 and 2 at 2.66 Å) and 2 Rh at 2.85 Å", "B": "6 Ni (4 at 2.03 and 2 at 2.41 Å) and 3 Rh (2 at 2.16 and 1 at 2.51 Å)"}, "lowest_mixture_of_other_formulas": [{"formula": "Ni3B", "space_group": "Pnma", "share_of_atoms": 0.667, "formation_energy_eV_per_atom": -0.241, "structure_is_from": "the Materials Project"}, {"formula": "Rh2B", "space_group": "P2_1/m", "share_of_atoms": 0.25, "formation_energy_eV_per_atom": -0.316, "structure_is_from": "our own calculations"}, {"formula": "Rh", "share_of_atoms": 0.083}], "energy_above_that_mixture_meV_per_atom": 16}, "notes_on_the_results": {"notes": ["The relaxed crystal is itself among the listed phases, one from Alexandria.", "The magnetic order is undecided, since the lowest states are too close to rank with confidence. DFT often gives a metal weak moments that the real one lacks, so this one's may not be real."]}, "run_times": {"relaxation_and_ground_state": ["r²SCAN single point, 10 runs (8 atoms): from 9 s (576 k-points, light settings) to 44 s (576 k-points, spin-polarised, light settings) on 4 vCPUs (AMD EPYC), summing to 4.1 min.", "r²SCAN single point, 16 runs (spin-polarised): from 10 s to 20 s (both of those: 8 atoms, 576 k-points, light settings) on 16 vCPUs (AMD EPYC), summing to 3.9 min.", "r²SCAN relaxation, 2 runs (8 atoms): 11 s (1,080 k-points, 4 steps) and 15 s (450 k-points, spin-polarised, 6 steps) on 16 vCPUs (AMD EPYC).", "r²SCAN single point with band energies (8 atoms, 1,080 k-points, bands at 426 k-points, spin-polarised): 21 s on 16 vCPUs (AMD EPYC).", "Together these used 90 vCPU-minutes."]}}